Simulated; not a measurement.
{"formula": "La2BiO2", "space_group": "I4/mmm", "property": "phonon spectrum", "method": {"name": "harmonic phonons by finite displacements in r²SCAN", "program": "Our DFT code for the forces and phonopy 4.13 for the interpolation, with our own scripts for the force constants and sums", "known_error": "In our tests of r²SCAN, 11 of 136 crystals with a measured structure had an imaginary mode, and in 7 crystals whose lowest mode was at 20i to 73i cm⁻¹, VASP's lay within 9 cm⁻¹ of it."}, "notes": ["The force constants are from frozen waves at 10 distinct wavevectors, on a superlattice that is at least 11 Å across.", "The electrons are smeared by 0.15 eV, which weakens any anomaly that comes from the Fermi surface.", "The zone's boundary is listed only where a wave doubles the cell.", "In a metal an imaginary mode can depend on the functional: in our test on a compound without moments, one of about 70i cm⁻¹ in r²SCAN was a real 75 in PBEsol.", "The k-points can move a metal's low modes far: in our tests a denser mesh raised one by half in one metal, and made a large imaginary one real in another.", "The dispersion's lines are in the reciprocal axes of the conventional cell, and run from Γ up to the wave that doubles the primitive cell. A point with * is interpolated, which is least sure for the lowest branches, and can make a real mode imaginary. A mode with * that lies below the lowest calculated one may be the interpolation's own error.", "A negative frequency is an imaginary one.", "Wavevectors q are in the reciprocal axes of the conventional cell.", "The vibrations are calculated without spin–orbit coupling, which can shift them with such heavy atoms."], "caution": "Some of these results are doubtful; see the notes after them.", "values": {"has_imaginary_modes": true, "most_imaginary_frequency_cm-1": -29, "most_imaginary_at": "q = (1/4, 1/4, 0)", "highest_frequency_cm-1": 523, "optical_frequencies_at_gamma_cm-1": [58, 58, 90, 121, 121, 197, 293, 309, 309, 404, 431, 431], "frequencies_at_zone_boundary_cm-1": {"q = (0, 0, 1)": [35, 35, 45, 45, 59, 74, 122, 122, 193, 295, 310, 310, 432, 432, 448], "q = (1/2, 0, 1/2)": [43, 53, 77, 88, 95, 99, 100, 185, 187, 312, 319, 372, 373, 454, 462], "q = (1/2, 1/2, 0)": [56, 56, 83, 118, 118, 126, 129, 206, 206, 277, 278, 286, 286, 519, 523]}, "dispersion_cm-1": {"(ζ, 0, 0)": {"ζ = 0": [0, 0, 0, 58, 58, 90, 121, 121, 197, 293, 309, 309, 404, 431, 431], "ζ = 1/4*": [28, 31, 43, 78, 85, 88, 114, 156, 187, 293, 340, 359, 387, 411, 464], "ζ = 1/2": [43, 53, 76, 88, 96, 99, 100, 183, 188, 314, 317, 372, 373, 457, 459], "ζ = 3/4*": [12, 34, 62, 74, 74, 95, 114, 158, 182, 295, 334, 381, 382, 410, 465], "ζ = 1": [35, 35, 45, 45, 59, 74, 122, 122, 193, 295, 310, 310, 432, 432, 448]}, "(ζ, ζ, 0)": {"ζ = 0": [0, 0, 0, 58, 58, 90, 121, 121, 197, 293, 309, 309, 404, 431, 431], "ζ = 1/8*": [-16, 29, 35, 62, 80, 86, 126, 135, 191, 289, 307, 375, 376, 416, 459], "ζ = 5/24*": [-30, 26, 50, 77, 83, 105, 131, 156, 189, 284, 304, 350, 389, 445, 481], "ζ = 1/4": [-29, 24, 61, 82, 86, 111, 132, 166, 191, 281, 301, 337, 371, 473, 490], "ζ = 3/8*": [36, 44, 81, 97, 109, 121, 132, 194, 202, 277, 292, 297, 315, 511, 517], "ζ = 1/2": [56, 56, 83, 118, 118, 126, 129, 206, 206, 277, 278, 286, 286, 519, 523]}, "(0, 0, ζ)": {"ζ = 0": [0, 0, 0, 58, 58, 90, 121, 121, 197, 293, 309, 309, 404, 431, 431], "ζ = 1/4*": [11, 11, 20, 57, 57, 89, 121, 121, 196, 293, 309, 309, 413, 431, 431], "ζ = 1/2": [21, 21, 38, 54, 54, 85, 121, 121, 194, 294, 310, 310, 431, 431, 431], "ζ = 3/4*": [30, 30, 49, 49, 51, 79, 122, 122, 193, 294, 310, 310, 431, 431, 444], "ζ = 1": [35, 35, 45, 45, 59, 74, 122, 122, 193, 295, 310, 310, 432, 432, 448]}}, "density_of_states": {"bin_width_cm-1": 40, "percent_of_modes": [9, 13, 19, 7, 10, 1, 1, 13, 7, 5, 3, 5, 5, 0], "percent_imaginary": 1.4}, "mean_frequency_cm-1": null, "zero_point_energy_meV_per_atom": null, "vibrational_entropy_J_per_K_mol_atoms": null, "isochoric_heat_capacity_J_per_K_mol_atoms": null}, "structure": {"cell": {"a": 4.077, "c": 14.239}, "sites": [["La", "4e", 0, 0, 0.3353], ["Bi", "2a", 0, 0, 0], ["O", "4d", 0, 0.5, 0.25]], "relaxed_in": "r²SCAN", "starting_structure": "a calculated one from the Materials Project"}, "ground_state": {"method": "r²SCAN", "program": "our DFT code", "energy_above_hull_meV_per_atom": 0, "magnetic_order": "none"}, "notes_on_the_results": {"notes": ["The imaginary modes weren't calculated again with more k-points, although too few can make one where the bands are steep.", "There are imaginary modes at 3 of the 10 wavevectors that were calculated. The lowest calculated mode is 29i cm⁻¹ at q = (1/4, 1/4, 0). It has 97% of its kinetic energy on Bi, and moves the atoms mostly perpendicular to c. Bi moves furthest. So the crystal, as calculated, would distort at 0 K, unless zero-point motion prevents it. Heat can make such a structure stable, which harmonic phonons can't show.", "The sums over the modes don't count as values, since they need every mode to be real. With every imaginary mode, which is 1.4% of all, taken as a real one of the same size, the sums over the zone give a mean frequency of 209 cm⁻¹, a zero-point energy of 38.9 meV per atom, and at 298 K an entropy of 34.8 and a heat capacity of 22.2 J/(K·mol of atoms). The lowest gap in the spectrum runs from 206 to 277 cm⁻¹.", "It's calculated as a metal, without LO–TO splitting, so if the real crystal has a gap, the top of each band of modes may be too low."]}, "run_times": {"this_property": ["Our DFT code, r²SCAN single point (5 atoms, 1,024 k-points): 19 s on 4 vCPUs (AMD EPYC).", "Our DFT code, r²SCAN single point, 35 runs: from 19 s (5 atoms, 1,024 k-points) to 1.8 min (20 atoms, 256 k-points) on 16 vCPUs (AMD EPYC), summing to 37 min.", "phonopy, phonon spectrum and thermal properties from given force constants (5 atoms): 2 s on 4 vCPUs (AMD EPYC).", "phonopy, phonon density of states from given force constants (5 atoms): 1 s on 4 vCPUs (AMD EPYC).", "phonopy, phonon dispersion from given force constants (5 atoms): 2 s on 4 vCPUs (AMD EPYC).", "Together these used 9.9 vCPU-hours."]}}